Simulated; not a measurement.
{"formula": "MgMnZn4", "space_group": "F-43m", "property": "magnetic ground state among collinear orders", "method": {"name": "r²SCAN", "program": "dft", "known_error": "On metals of V to Ni other than oxides and halides in our tests, it told rightly whether a magnet has a net moment or is an antiferromagnet in 82 of 96, made strong magnets' net moments 14% too large on average, and gave moments to 13 of 22 that have no magnetic order. Its competing phases and elements may have used any of our builds. Put on one zero, their energies agreed within 0.13 meV per atom in nine of ten, but about one magnetic run in fifty ended in another state."}, "notes": ["The moments are spins alone, and a site's is that within a sphere whose radius is about 0.4 of its atom's shortest bond.", "Plain r²SCAN's moments in the antiferromagnetic metals that we tested were about right where the measured ones are large, but 1 to 2 μB too high where those are about 2 μB or less. Plain r²SCAN also gives moments, small or large, to many metals that have no magnetic order."], "caution": "Some of these results are doubtful; see the notes after them.", "structure": {"cell": {"a": 7.136}, "sites": [["Mg", "4a", 0, 0, 0], ["Mn", "4c", 0.25, 0.25, 0.25], ["Zn", "16e", 0.6246, 0.6246, 0.6246]], "relaxed_in": "r²SCAN", "starting_structure": "a calculated one from the Alexandria database"}, "values": {"magnetic_order": "antiferromagnetic", "kind_of_order_is_decided_in_this_method": true, "net_moment_μB_per_formula_unit": 0.0, "site_moments_μB": {"Mn": [4.12, -4.12]}, "list_of_orders": [{"order": "the ground state's order (spins opposed in half of the Mn–Mn pairs at 5.04 Å and all at 7.13 Å)", "energy_meV_per_magnetic_atom": -49}, {"order": "spins opposed in 2/3 of the Mn–Mn pairs at 5.04 Å and 1/3 at 7.13 Å", "energy_meV_per_magnetic_atom": -27}, {"order": "parallel spins", "energy_meV_per_magnetic_atom": 0}, {"order": "spins opposed in 2/3 of the Mn–Mn pairs at 5.04 Å and none at 7.13 Å", "energy_meV_per_magnetic_atom": 5.9}]}, "ground_state": {"method": "r²SCAN", "program": "dft", "energy_above_hull_meV_per_atom": 14}, "notes_on_the_results": {"notes": ["By their coarse meshes of k-points, the list's energies can be several meV off.", "Spins are opposed in half of the Mn–Mn pairs at 5.05 Å and in all at 7.14 Å. The spins form alternating (111) layers, 4.1 Å apart.", "This is the lowest state found from four collinear starts. The list's distances and energies, per Mn, are from rougher runs with fewer k-points, on the structure relaxed from parallel spins. With the two compared states relaxed and with the full k-points, this state lies 83 meV per Mn below parallel spins.", "In its magnetic order, a distortion strains the crystal by up to 0.4% and shifts atoms by up to 0.03 Å, which is averaged out in the structure that is given."]}}